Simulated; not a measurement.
{"formula": "MgGa2SnN4", "space_group": "I-42m", "property": "barrier to an ion's migration", "of": {"ion": "Mg", "charge": 2, "mechanism": "vacancy", "path": "the easiest"}, "method": {"name": "r²SCAN in a supercell, on paths from nudged elastic bands in the learned potential PET-MAD", "program": "The DFT code, with UPET 0.3.1 and ASE 3.30 for the paths", "known_error": "For doubly charged ions in crystals without moments we have compared only four barriers with measurements, which plain r²SCAN missed by 0.1 to 0.3 eV, three of them too low; the highest of those barriers is about 2.7 eV."}, "notes": ["The barrier is the least energy, above the lowest form of one isolated vacancy, at which the hops that were found join into an endless path. The energy to make the vacancy, its binding to other defects, and zero-point motion are left out.", "The supercell has 64 atoms and repeats every 9.3 Å, with the crystal's lattice held. The vacancy is made by removing Mg²⁺, against a uniform background charge, so no polaron goes with it.", "The potential's own figures and the size corrections come from structures that the learned potential PET-MAD relaxed and DFT didn't. The potential was trained on r²SCAN, and has no notion of charge.", "Each energy has its own size correction, for the strain between the defect and its periodic copies, which the potential finds in a cell of 320 atoms. By a sum over point charges, the charge's interaction with its copies makes the barrier too high by about 2.8 eV divided by the static permittivity, which wasn't calculated.", "The search follows a limited number of forms and hops, and can miss a lower path.", "Fixed settings of the search for hops, unless a run says otherwise: BFGS relaxes the defect's forms to 0.015 eV/Å or for 150 steps, whichever comes first. Each hop is first relaxed halfway along, in up to 5 of the roomiest ways past the atoms in between. Only hops that may bear on a barrier, and a few more, get a band, by one of those ways. Another way gets one only if its middle lies below that band's top, so a lower way can be missed. A band starts with 5 to 9 images between its ends, and has springs of 1 eV/Å² and the improved tangent. FIRE moves it to 0.3 eV/Å or for 25 steps, and then, with its top image climbing and looser limits for the others, to 0.04 eV/Å or for 80 steps. A band that passes a resting place is split there. A top image that hasn't settled is then moved on its own, by BFGS. A hop is given up if its ends relax to other places, if over 0.12 eV/Å is left on its top image, or if an atom jumps over 2.2 Å between images. In a larger cell BFGS relaxes each form and saddle to 0.01 eV/Å or for 110 steps, with a saddle kept from moving along its unstable mode, or along its band if none is found. It counts as lost there if its fastest atom's distance to one of its 4 nearest neighbours changes by over 0.3 Å. Any band still running 120 minutes into the search is stopped, and so is any relaxation at 180 minutes.", "Fixed settings of the denser bands in PET-MAD: up to 12 hops that still have no saddle, and may decide the easiest path or the barrier that was asked for, get such bands from two starts, and keep the lower. Those have 7 to 35 images between their ends, whatever number the run has set, and springs of 5 eV/Å². FIRE moves them whole for up to 250 steps, and only then do their top images climb, by BFGS. They are given up 220 minutes into the search, and in this potential the search's other two limits on time are 180 minutes longer than usual.", "Fixed settings of DFT's correction of a hop: it takes up to 10 quasi-Newton steps, which start from the potential's force constants and move no atom over 0.2 Å. They end once the next is predicted to change the energy by under 0.02 eV, or 0.06 after the last that is allowed, and that change is added. A saddle whose first forces reach 0.15 eV/Å (rms) is also tested by a step off it, if any step is left.", "The values leave out spin–orbit coupling.", "The remaining notes are on the crystal's structure and ground state.", "The gap in r²SCAN is typically 20 to 30% too narrow, by our tests."], "caution": "Some of these results are doubtful; see the notes after them.", "structure": {"cell": {"a": 4.642, "c": 9.333}, "sites": [["Mg", "2a", 0, 0, 0], ["Ga", "4d", 0, 0.5, 0.25], ["Sn", "2b", 0, 0, 0.5], ["N", "8i", 0.2499, 0.2499, 0.1336]], "relaxed_in": "r²SCAN", "starting_structure": "a calculated one from the Alexandria database"}, "values": {"barrier_eV": 4.13, "path_crosses_the_crystal": "in the ab plane", "hops_calculated_in_DFT": [{"between": "two Mg sites", "length_Å": 4.64, "direction": "along a", "saddle_above_the_lowest_form_eV": 4.13}], "neighbours_of_the_moving_ion": {"at_the_limiting_saddle": "4 N at 2.03 Å and 2 Ga at 2.51 Å", "nearest_other_atom_there": "Sn at 2.58 Å", "nearest_N_there_had_they_not_moved": "2.04 to 2.08 Å", "nearest_N_when_it_is_on_its_lattice_site": "4 at 2.06 Å"}, "size_correction_in_the_barrier_eV": -0.14, "by_the_learned_potential_alone": {"barrier_eV": 4.41, "energies_along_the_limiting_hop_without_size_correction_eV": [0.0, 0.6, 2.4, 3.94, 4.46, 4.54, 4.48, 3.99, 2.41, 0.61, 0.0], "limiting_hop_bows_by_Å": 0.0}}, "ground_state": {"method": "r²SCAN", "program": "dft", "energy_above_hull_meV_per_atom": 44, "magnetic_order": "none"}, "notes_on_the_results": {"notes": ["On the potential's vacancy and saddle, r²SCAN found forces of 0.19 eV/Å (rms). Relaxing them in r²SCAN moved atoms by up to 0.04 Å. That took 1 step for the vacancy and 1 step for the saddle.", "Of 3 candidate hops, the potential has a finished band for each. With no correction for the cell's size, it has the limiting hop's top at 4.54 eV. The lowest hops that this calculation left to the potential are one of 6.57 Å along ⟨110⟩, with its top at 7.91 eV by a path that bows 2.4 Å; one of 5.71 Å along ⟨111⟩, at 7.95 eV.", "Joining hops into one network in all three directions takes 7.66 eV, by a calculation that rests partly on structures which only the potential relaxed.", "The potential's own barrier is rough, as any over 3 eV is, since a potential learns few cells that are so squeezed.", "In the supercell the potential has 4.54 eV for the saddle that limits its own easiest path, and on the same structures, with no atom moved, a second potential, PET-OMat, has 4.27 eV."]}, "run_times": {"this_property": ["The learned potential PET-MAD, relaxations and nudged elastic bands for a vacancy's hops, then single points of the smaller cell in PET-OMat (63 atoms, at least 3 paths, minima and saddles relaxed again with 319 atoms): 77 min on 16 vCPUs (AMD EPYC).", "The learned potential PET-MAD, finite-difference Hessian to precondition DFT's steps, 2 runs (63 atoms): 35 to 37 s each on 4 vCPUs (Intel Xeon).", "r²SCAN single point, 5 runs (63 atoms, 1 k-point, charged cell): 16 to 18 s each on 4 vCPUs (AMD EPYC), summing to 85 s.", "Together these used 21 vCPU-hours."]}}